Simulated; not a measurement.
{"formula": "La3SbO7", "space_group": "P-1", "property": "band gap", "method": {"name": "HSE06, without phonons or spin–orbit coupling, but for the values that name the coupling", "program": "dft", "known_error": "In our tests on crystals other than halides to which it gave 4 to 6 eV, HSE06 missed 14 measured band gaps by 0.4 eV on average, nearly always too narrow, and 28 edges of absorption by as much, either way."}, "notes": ["The change that spin–orbit coupling makes to the gap is from HSE06 made self-consistent with it.", "Coordinates of k are in the reciprocal axes of the conventional cell."], "values": {"band_gap_eV": 4.8, "gap_type": "indirect", "valence_top_at": "zone-boundary point k = (0.5, 0, 0)", "conduction_bottom_at": "Γ", "least_direct_gap_eV": 4.88, "least_direct_gap_at": "Γ", "band_gap_with_spin_orbit_eV": 4.8, "least_direct_gap_with_spin_orbit_eV": 4.87}, "structure": {"cell": {"a": 6.716, "b": 6.735, "c": 7.866, "alpha": 73.1, "beta": 89.93, "gamma": 82.54}, "sites": [["La", "2i", 0.2527, 0.484, 0.3815], ["La", "2i", 0.2583, 0.4741, 0.8801], ["La", "2i", 0.4622, 0.9958, 0.2522], ["Sb", "1a", 0, 0, 0], ["Sb", "1b", 0, 0, 0.5], ["O", "2i", 0.0738, 0.6861, 0.602], ["O", "2i", 0.0756, 0.6904, 0.0525], ["O", "2i", 0.0799, 0.9506, 0.263], ["O", "2i", 0.2775, 0.0616, 0.5136], ["O", "2i", 0.2793, 0.0614, 0.9566], ["O", "2i", 0.4346, 0.3594, 0.1646], ["O", "2i", 0.4469, 0.3659, 0.6551]], "relaxed_in": "r²SCAN", "starting_structure": "a guess, made by putting other elements into another crystal's structure, and relaxing or resizing it with learned potentials"}, "ground_state": {"method": "r²SCAN", "program": "dft", "energy_above_hull_meV_per_atom": 16, "band_gap_eV": 3.81, "band_gap_with_spin_orbit_eV": 3.81, "magnetic_order": "none"}, "notes_on_the_results": {"notes": ["The remaining notes are on the crystal's structure and ground state.", "The crystal lies 16 meV per atom above another structure of this formula, one from the Materials Project in space group Cmcm."]}, "run_times": {"this_property": ["HSE06 single point with band energies, 2 runs (22 atoms, 18 k-points): 19 s (bands at 1 k-point) and 23 s (bands at 6 k-points) on 16 vCPUs (AMD EPYC).", "HSE06+SOC single point with band energies (22 atoms, 18 k-points, bands at 1 k-point): 78 s on 32 vCPUs (AMD EPYC).", "Together these used 53 vCPU-minutes."]}}